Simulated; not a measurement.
{"formula": "Ti4AlGe6Si", "space_group": "I-4m2", "property": "electric field gradients and quadrupole couplings", "method": {"name": "r²SCAN", "program": "dft", "known_error": "In our tests on 74 crystals, 83 quadrupole couplings of various elements lay typically 10% from the measured ones, and within 25% four times in five, though small ones can be far off."}, "notes": ["The gradients are for atoms at rest. Vzz is the tensor's principal value of largest size. A coupling is the size of eQVzz/h, for the isotope's tabulated quadrupole moment Q (Stone, IAEA, INDC(NDS)-0833, 2021). A site's number counts its element's sites in the structure's order."], "caution": "Some of these results are doubtful; see the notes after them.", "structure": {"cell": {"a": 3.649, "c": 28.274}, "sites": [["Ti", "4e", 0, 0, 0.1785], ["Ti", "4f", 0, 0.5, 0.0751], ["Al", "2a", 0, 0, 0], ["Ge", "2b", 0, 0, 0.5], ["Ge", "2c", 0, 0.5, 0.25], ["Ge", "4e", 0, 0, 0.3446], ["Ge", "4f", 0, 0.5, 0.591], ["Si", "2d", 0, 0.5, 0.75]], "relaxed_in": "r²SCAN", "starting_structure": "a calculated one, made by putting other elements into a structure from the Materials Project or the Crystallography Open Database and relaxing it with the learned potential PET-OMat"}, "values": {"sites": {"Ti1": {"Vzz_1e21_V_per_m2": -0.52, "asymmetry": 0.71, "isotope": "49Ti", "quadrupole_coupling_size_MHz": 3.11, "highest_NQR_line_MHz": 0.631}, "Ti2": {"Vzz_1e21_V_per_m2": 0.87, "asymmetry": 0.86, "isotope": "49Ti", "quadrupole_coupling_size_MHz": 5.17, "highest_NQR_line_MHz": 1.02}, "Al": {"Vzz_1e21_V_per_m2": -0.95, "asymmetry": 0.0, "Vzz_axis": "along c", "isotope": "27Al", "quadrupole_coupling_size_MHz": 3.37, "highest_NQR_line_MHz": 1.01}, "Ge1": {"Vzz_1e21_V_per_m2": 1.86, "asymmetry": 0.0, "isotope": "73Ge", "quadrupole_coupling_size_MHz": 8.81, "highest_NQR_line_MHz": 1.47}, "Ge2": {"Vzz_1e21_V_per_m2": -7.3, "asymmetry": 0.0, "isotope": "73Ge", "quadrupole_coupling_size_MHz": 34.6, "highest_NQR_line_MHz": 5.77}, "Ge3": {"Vzz_1e21_V_per_m2": 13.6, "asymmetry": 0.4, "isotope": "73Ge", "quadrupole_coupling_size_MHz": 64.5, "highest_NQR_line_MHz": 10.6}, "Ge4": {"Vzz_1e21_V_per_m2": 15.5, "asymmetry": 0.32, "isotope": "73Ge", "quadrupole_coupling_size_MHz": 73.6, "highest_NQR_line_MHz": 12.2}, "Si": {"Vzz_1e21_V_per_m2": -3.49, "asymmetry": 0.0}}}, "ground_state": {"method": "r²SCAN", "program": "dft", "energy_above_hull_meV_per_atom": 19, "magnetic_order": "none"}, "notes_on_the_results": {"notes": ["By Löwdin's projections, Al's p orbital along the axis of Vzz holds 0.82 electrons, and the two across it 0.66 each on average. These counts move charge from anions to cations, so they compare only between sites with like neighbours, and to about 0.03 electron. In our tests an imbalance of under 0.2 electron followed the gradient poorly.", "At Ti1, Ti2, Ge1, Ge2, Ge3, Ge4 and Si, a coarser mesh of k-points may change the gradient by up to a quarter, or by 0.04 × 10²¹ V/m² where it is small.", "Where the asymmetry is near 1, Vzz's sign and axis say little."]}, "run_times": {"this_property": ["r²SCAN single point with electric field gradients (12 atoms, 1,323 k-points): 25 s on 16 vCPUs (AMD EPYC).", "r²SCAN single point with electric field gradients (12 atoms, 484 k-points): 33 s on 4 vCPUs (AMD EPYC).", "r²SCAN single point (12 atoms, 484 k-points): 46 s on 4 vCPUs (AMD EPYC).", "Together these used 12 vCPU-minutes."]}}